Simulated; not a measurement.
{"formula": "Ca3LaV4O12", "space_group": "Pm", "property": "magnetic ground state among collinear orders", "method": {"name": "r²SCAN+U (U = 1 eV on V)", "program": "dft", "known_error": "On oxides and halides with a U in our tests, it told rightly whether a magnet has a net moment or is an antiferromagnet in 158 of 184, missed measured ordered moments by 0.3 μB on average, and gave an order to 10 of 11 that really have none. Its competing phases and elements may have used one too. Put on one zero, their energies agreed within 0.13 meV per atom in nine of ten, but about one magnetic run in fifty ended in another state."}, "notes": ["The moments are spins alone, and a site's is that within a sphere whose radius is about 0.4 of its atom's shortest bond.", "A label such as V1 counts that element's sites, in the structure's order.", "A U can give moments to a compound with one d electron that really has none, as it does the metal SrVO₃, and VO₂, whose ions really pair."], "caution": "Some of these results are doubtful; see the notes after them.", "structure": {"cell": {"a": 5.357, "b": 7.726, "c": 5.362, "beta": 90}, "sites": [["Ca", "1a", 0, 0, 0], ["Ca", "1a", 0.4921, 0, 0.5038], ["Ca", "1b", 0.5023, 0.5, 0.5664], ["La", "1b", 0.9923, 0.5, 0.0583], ["V", "2c", 0.4956, 0.2441, 0.034], ["V", "2c", 0.9964, 0.2444, 0.5339], ["O", "1a", 0.5666, 0, 0.0592], ["O", "1a", 0.9247, 0, 0.5476], ["O", "1b", 0.0651, 0.5, 0.5314], ["O", "1b", 0.4384, 0.5, 0.0145], ["O", "2c", 0.2021, 0.2166, 0.2559], ["O", "2c", 0.2848, 0.2131, 0.7604], ["O", "2c", 0.704, 0.2874, 0.3131], ["O", "2c", 0.7847, 0.2771, 0.8124]], "relaxed_in": "r²SCAN+U (U = 1 eV on V)", "starting_structure": "a guess, made by putting other elements into another crystal's structure, and relaxing or resizing it with learned potentials"}, "values": {"magnetic_order": "antiferromagnetic", "kind_of_order_is_decided_in_this_method": true, "net_moment_μB_per_formula_unit": 0.0, "site_moments_μB": {"V1": [0.94, -0.94], "V2": [0.96, -0.96], "O5": [0.04, -0.04], "O6": [0.04, -0.04], "O7": [0.03, -0.03], "O8": [0.03, -0.03]}, "list_of_orders": [{"order": "the ground state's order (spins opposed in all of the V1–V1 pairs at 3.78 Å, all of the V2–V2 pairs at 3.78 Å, none of the V1–V2 pairs at 3.79 Å and all of the V2–V2 pairs at 3.96 Å)", "energy_meV_per_magnetic_atom": -33}, {"order": "spins opposed in all of the V1–V1 pairs at 3.78 Å, all of the V2–V2 pairs at 3.78 Å, none of the V1–V2 pairs at 3.79 Å and none of the V2–V2 pairs at 3.96 Å", "energy_meV_per_magnetic_atom": -21}, {"order": "spins opposed in none of the V1–V1 pairs at 3.78 Å, none of the V2–V2 pairs at 3.78 Å, none of the V1–V2 pairs at 3.79 Å and all of the V2–V2 pairs at 3.96 Å", "energy_meV_per_magnetic_atom": -11.8}, {"order": "parallel spins", "energy_meV_per_magnetic_atom": 0}, {"order": "spins opposed in all of the V1–V1 pairs at 3.78 Å, all of the V2–V2 pairs at 3.78 Å, all of the V1–V2 pairs at 3.79 Å and all of the V2–V2 pairs at 3.96 Å", "energy_meV_per_magnetic_atom": 39}]}, "ground_state": {"method": "r²SCAN+U", "program": "dft", "energy_above_hull_meV_per_atom": 0}, "notes_on_the_results": {"notes": ["By their coarse meshes of k-points, the list's energies can be several meV off.", "Spins are opposed in all of the V1–V1 pairs at 3.77 Å and in all of the V2–V2 pairs at 3.78 Å. The spins form alternating (010) layers, 3.8 to 4.0 Å apart. The pairs that O bridges at over 140° are V–O–V at 3.79 Å (155 to 160°), 1/5 opposed; and V–O–V at 3.95 Å (159 to 161°), all opposed.", "This is the lowest state found from 35 collinear starts. The list's distances and energies, per V, are from rougher runs with fewer k-points, on the structure relaxed from parallel spins. With the two compared states relaxed and with the full k-points, this state lies 34 meV per V below parallel spins. The list leaves out further states, from −9.3 up.", "The electrons with a U may settle in several states, and this is the lowest that a search found in this cell.", "The crystal comes out as a metal with its U, which suits insulators: a U favours moments, and an order of charges or orbitals that would open a gap can be missed."]}}